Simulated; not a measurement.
{"film": "amorphous Na₂Si₂O₅", "guest": "W", "charge": "+2", "method": "Plane-wave PAW DFT in our DFT code, at Γ, in fixed periodic cells with one added atom of the guest. Many starts were proposed by a learned potential, and r²SCAN found every structure here, with a cutoff of 330 eV, coarse grids and a held total spin. Energies are single points at those structures, with a free spin and the program's search for lower electronic states, in r²SCAN, r²SCAN+rVV10 and PBEsol at 570 eV, and in HSE06 and DD-PBE0 at 510 eV. (The cutoffs are smooth, and the program's warnings quote their upper ends, 10% higher.) Another method may prefer another site, spin or path than r²SCAN's. DD-PBE0 is PBE0 with 1/ε∞ of exact exchange, here 0.44. A full shell with a wide gap was tested for a magnetic state only in r²SCAN. There is no spin–orbit coupling, and no thermal or zero-point term. A cell's highest filled and lowest empty Kohn–Sham levels are given where they lie at the guest, shifted for its images, which can put them outside the gap.", "cells": "The film is modelled by 6 periodic cells, with no surface, which were chosen from 8 for a low energy, a wide gap and few dangling bonds. First the learned potential PET-MAD-S 1.6 quenched them from the melt at a median rate of about 70 K/ps, with springs to keep hot anions from pairing. r²SCAN, in an earlier build of our DFT code, then aged each by keeping whichever of over 100 local disturbances lowered it, and r²SCAN+rVV10 relaxed it to zero stress. This record uses 2 of them.", "check_against_measurements": "This film and charge haven't been checked. In the method's main check, which it missed, singly charged ions' barriers in SiO₂ and As₂Se₃ were about a quarter too low. Six looser comparisons were from 56% too low to 31% too high, and four disputed or doubtful measurements were missed by factors of 2 to 9.", "known_errors": "Cells' barriers scatter by a median 21% of their mean. A missed chain leaves a barrier too high, and a missed site too low. Searched twice as hard from another seed, 11 barriers under 2.8 eV moved by a mean of 7% (37% at worst). Higher ones are usually too high: 11 moved by a mean of 12% (39% at worst), mostly downwards. The RPA, at r²SCAN's structures, differed from 113 full shells' barriers by a mean of 4%, and VASP's r²SCAN from 14 barriers by 1%. In cells four times as large, 9 barriers at charge +1 moved by a mean of 1.4%, and 3 other saddles weren't found again. Real films have rarer and deeper traps, and other defects, than a few small cells do.", "film_alone": {"atoms_in_a_cell": {"Na": 24, "O": 60, "Si": 24}, "density_g_per_cm3": 2.49, "r²SCAN_permittivity_at_Γ_as_a_median_of_three_cells": {"static": 5.92, "optical": 2.27}, "gap_at_Γ_eV": {"r²SCAN": 4.28, "r²SCAN+rVV10": 4.16, "PBEsol": 3.69, "HSE06": 5.36, "DD-PBE0": 8.0}}, "definitions": "A cell's barrier is the highest top on the lowest chain of hops found that takes the guest from its lowest site to a site at least 10 Å away, and counts from the lowest site. The search, in r²SCAN, pulled the guest from the low sites in many directions, ran elastic bands between some of them, converged the saddles that mattered, and relaxed to both sides of each. The other methods were run only at the first site and r²SCAN's one or two highest tops, so they can miss their own highest. It's that atom's own barrier, with no field and no other defect. The charge is the whole cell's, and the barrier has no correction for its images. The film's strain energy is that of its atoms as they stand, with the guest taken away, over the untouched film. Its lasting change compares the last site with the first, each emptied and relaxed. Two of the film's atoms count as bonded up to 0.33 Å over their covalent radii's sum, unless both are Si, Ge, B or P and they share two or more N, O or C neighbours. A bond is listed as broken or made only if their distance also changes by over 0.5 Å, and a metal's contacts with metals, Si or Ge aren't listed.", "this_charge's_mean_energy_over_the_stablest_at_mid-gap_eV": {"r²SCAN": 0.0, "HSE06": 0.21}, "mean_barrier_eV": {"r²SCAN": 4.47, "r²SCAN+rVV10": 4.45, "PBEsol": 4.54, "HSE06": 4.46, "DD-PBE0": 4.41}, "methods_spread_percent_of_r²SCAN's": 3, "methods_agree_on_the_cells'_order": true, "rates": {"about": "log₁₀ of the rate a second of such a move, from each method's mean barrier, with an assumed prefactor of 10¹³ a second, no field, and the film and the charge unchanged. An error of 0.2 eV is 1.5 powers of ten at 400 °C.", "100 °C": {"r²SCAN": -47.4, "r²SCAN+rVV10": -47.1, "PBEsol": -48.3, "HSE06": -47.2, "DD-PBE0": -46.6, "r²SCAN's_slowest_and_fastest_cells": [-48.8, -45.9]}, "400 °C": {"r²SCAN": -20.5, "r²SCAN+rVV10": -20.3, "PBEsol": -21.0, "HSE06": -20.4, "DD-PBE0": -20.0, "r²SCAN's_slowest_and_fastest_cells": [-21.2, -19.6]}}, "by_cell": {"cell 1": {"search": "4 paths that a learned potential proposed, 485 pulls (97 of them drawing together atoms of the film that had lost a bond) and 8 bands met 441 sites and 29 converged saddles, in 31,284 force calls, of which the last 8,211 gained little or nothing.", "barrier_eV": {"r²SCAN": 4.36, "r²SCAN+rVV10": 4.36, "PBEsol": 4.41, "HSE06": 4.23, "DD-PBE0": 4.0}, "r²SCAN": {"lowest_site": {"film's_bonds_changed": {"broken": {"Na–O": 12, "Si–O": 2}, "made": {"Na–O": 16, "Si–O": 1}}, "neighbours_Å": "O 1.81, O 2.02, O 2.04, O 2.35, Si 2.50", "guest's_Bader_charge_e": 1.74, "cell's_moment_μB": 2.0, "guest's_Hirshfeld_moment_μB": 1.43, "highest_filled_level": {"over_the_film's_valence_edge_eV": 1.95, "share_on_the_guest": 0.55}, "film's_strain_energy_eV": 9.77, "atoms_within_3.6_Å_of_the_guest_xyz": "O -0.11 1.45 1.07; O -1.98 -0.37 -0.23; O 2.04 -0.05 -0.13; O 0.02 -2.34 0.23; Si 0.14 1.63 -1.88; Si 2.63 1.35 -0.73; Si -2.80 -0.14 1.18; Na 0.61 0.15 3.04; O -1.95 -0.16 2.50; O 1.82 1.73 -2.12; Na -1.75 2.98 0.15; Na -2.09 -2.75 -0.81; O -0.51 3.08 -1.71"}, "highest_top": {"distance_from_the_lowest_site_Å": 2.4, "film's_bonds_changed_since_then": {"broken": {"Na–O": 24}, "made": {"Na–O": 24, "Si–O": 1}}, "neighbours_Å": "O 1.84, O 1.98, O 2.09, Na 3.03, Na 3.23", "guest's_Bader_charge_e": 1.21, "cell's_moment_μB": 2.0, "guest's_Hirshfeld_moment_μB": 1.66, "highest_filled_level": {"over_the_film's_valence_edge_eV": 0.89, "share_on_the_guest": 0.61}, "lowest_empty_level": {"over_the_film's_valence_edge_eV": 2.53, "share_on_the_guest": 0.62}, "film's_strain_energy_eV": 6.23, "atoms_within_3.6_Å_of_the_guest_xyz": "O 1.36 0.55 -1.10; O -0.40 -1.87 0.54; O -2.02 -0.36 -0.38; Si -1.51 -2.04 -0.67; Na -0.45 2.70 -1.31; Na -0.68 0.52 3.12; O -1.38 2.61 1.35; Si 1.72 0.57 -2.75; Na 2.87 1.34 1.00; Si -2.99 0.56 -1.42; O -1.15 -2.44 -2.12; O -2.21 1.59 -2.34"}, "hops": [{"top_eV": 3.31, "neighbours_at_the_top_Å": "O 1.79, O 2.14, O 2.16, O 2.26", "next_site_eV": 0.9, "neighbours_there_Å": "O 1.96, O 2.00, O 2.05, O 2.09, Na 3.41, Na 3.43", "guest_moves_Å": 1.1, "film's_largest_move_Å": 4.4, "lesser_sites_passed": 9}, {"top_eV": 4.36, "top_is": "the highest point of a pull or a band, as no saddle converged", "neighbours_at_the_top_Å": "O 1.84, O 1.98, O 2.09, Na 3.03, Na 3.23", "next_site_eV": 2.47, "neighbours_there_Å": "O 1.90, O 1.93, O 2.01, Na 3.04, Na 3.31", "guest_moves_Å": 2.9, "film's_largest_move_Å": 3.0, "lesser_sites_passed": 1}, {"top_eV": 3.51, "neighbours_at_the_top_Å": "O 1.89, O 2.00, O 2.12, O 2.77, Na 2.94, Na 3.22, Na 3.78", "next_site_eV": 2.43, "neighbours_there_Å": "O 2.09, O 2.10, O 2.12, O 2.14, O 2.21", "guest_moves_Å": 2.5, "film's_largest_move_Å": 1.4, "lesser_sites_passed": 1}, {"top_eV": 3.17, "top_is": "the highest point of a pull or a band, as no saddle converged", "neighbours_at_the_top_Å": "O 1.95, O 1.99, O 2.39, O 2.42, O 2.43, Na 3.14", "next_site_eV": 2.18, "neighbours_there_Å": "O 1.94, O 2.13, O 2.15, O 2.17, O 2.27", "guest_moves_Å": 0.8, "film's_largest_move_Å": 3.6, "lesser_sites_passed": 1}, {"top_eV": 3.97, "neighbours_at_the_top_Å": "O 1.94, O 2.02, O 2.04, O 2.37, Na 3.05", "next_site_eV": 2.49, "neighbours_there_Å": "O 1.94, O 2.01, O 2.06, O 2.36, Na 3.26", "guest_moves_Å": 2.5, "film's_largest_move_Å": 3.6, "lesser_sites_passed": 3}, {"top_eV": 4.13, "neighbours_at_the_top_Å": "O 1.89, O 2.02, O 2.08, Na 3.08", "next_site_eV": 3.72, "neighbours_there_Å": "O 2.01, O 2.05, O 2.10, O 2.12", "guest_moves_Å": 3.4, "film's_largest_move_Å": 2.9, "lesser_sites_passed": 6}], "film's_bonds_changed_at_the_end": {"broken": {"Na–O": 51}, "made": {"Na–O": 49, "Si–O": 2}}, "lasting_change_in_the_film_eV": 1.82}}, "cell 2": {"search": "541 pulls (60 of them drawing together atoms of the film that had lost a bond) and 11 bands met 426 sites and 20 converged saddles, in 32,578 force calls, of which the last 7,909 gained little or nothing. It had gone on from a lower site that was found after it first ended.", "barrier_eV": {"r²SCAN+rVV10": 4.54, "PBEsol": 4.67, "HSE06": 4.69, "DD-PBE0": 4.81}, "r²SCAN": {"lowest_site": {"film's_bonds_changed": {"broken": {"Na–O": 29, "Si–O": 1}, "made": {"Na–O": 30, "Si–O": 1}}, "neighbours_Å": "O 1.99, O 2.00, O 2.02, O 2.06, Na 3.35, Na 3.70", "guest's_Bader_charge_e": 1.35, "cell's_moment_μB": 2.0, "guest's_Hirshfeld_moment_μB": 1.64, "highest_filled_level": {"over_the_film's_valence_edge_eV": 1.85, "share_on_the_guest": 0.7}, "lowest_empty_level": {"over_the_film's_valence_edge_eV": 3.06, "share_on_the_guest": 0.63}, "film's_strain_energy_eV": 5.32, "atoms_within_3.6_Å_of_the_guest_xyz": "O -1.68 0.58 -0.91; O 0.50 1.78 0.76; O -0.21 -1.79 -0.90; O 1.51 -0.84 1.12; Si 1.60 2.64 -0.06; Na -1.41 -2.68 0.83; Si 1.39 -1.59 2.53; Na -2.32 0.33 2.39; Si -0.38 -2.26 -2.46; Na 2.19 -2.56 -0.65; O 1.21 2.76 -1.68; Si -3.23 0.69 -1.25; Na -0.98 1.87 -2.86"}, "highest_top": {"distance_from_the_lowest_site_Å": 4.6, "film's_bonds_changed_since_then": {"broken": {"Na–O": 16}, "made": {"Na–O": 15}}, "neighbours_Å": "O 1.94, O 1.95, O 2.20, O 2.59, Si 2.80", "guest's_Bader_charge_e": 1.42, "cell's_moment_μB": 2.0, "guest's_Hirshfeld_moment_μB": 1.58, "highest_filled_level": {"over_the_film's_valence_edge_eV": 0.59, "share_on_the_guest": 0.61}, "lowest_empty_level": {"over_the_film's_valence_edge_eV": 2.01, "share_on_the_guest": 0.67}, "film's_strain_energy_eV": 5.21, "atoms_within_3.6_Å_of_the_guest_xyz": "O -0.83 0.56 -1.66; O 1.49 -1.13 0.55; O 0.83 1.10 1.71; O -2.39 0.44 0.90; Si -1.99 -0.99 1.71; O -0.66 -0.80 2.71; Na 1.27 -2.39 -1.48; Si -0.12 0.70 3.02; O 2.83 1.40 -0.11; Si 2.45 1.42 1.44; O 2.43 -0.33 -2.19; Si -1.26 -0.19 -3.05; O -0.94 -3.02 -1.27; O -2.36 -2.30 0.85; Si 2.99 -1.27 1.23; Si -2.37 1.96 1.63"}, "hops": [{"top_eV": 4.15, "top_is": "the highest point of a pull or a band, as no saddle converged", "neighbours_at_the_top_Å": "O 2.01, O 2.08, O 2.17, O 2.20, Na 3.06", "next_site_eV": 2.66, "neighbours_there_Å": "O 1.94, O 2.04, O 2.15, O 2.16, O 2.63", "guest_moves_Å": 2.3, "film's_largest_move_Å": 2.6, "lesser_sites_passed": 3}, {"top_eV": 4.47, "neighbours_at_the_top_Å": "O 1.98, O 2.23, O 2.31, O 2.72, O 2.87", "next_site_eV": 3.77, "neighbours_there_Å": "O 1.95, O 1.96, O 2.13, O 2.23, Si 2.70, O 2.82, Na 3.12", "guest_moves_Å": 1.5, "film's_largest_move_Å": 2.5}, {"neighbours_at_the_top_Å": "O 1.94, O 1.95, O 2.20, O 2.59, Si 2.80", "next_site_eV": 3.94, "neighbours_there_Å": "O 2.05, O 2.05, O 2.09, O 2.31", "guest_moves_Å": 2.0, "film's_largest_move_Å": 1.9, "lesser_sites_passed": 3}, {"top_eV": 4.52, "neighbours_at_the_top_Å": "O 1.98, O 2.12, O 2.23, O 2.34, O 2.70", "next_site_eV": 1.9, "neighbours_there_Å": "O 2.04, O 2.04, O 2.05, O 2.38", "guest_moves_Å": 1.1, "film's_largest_move_Å": 2.2}, {"top_eV": 2.77, "neighbours_at_the_top_Å": "O 1.97, O 2.01, O 2.05", "next_site_eV": 1.74, "neighbours_there_Å": "O 2.02, O 2.03, O 2.05, O 2.16, Na 3.63", "guest_moves_Å": 1.4, "film's_largest_move_Å": 1.6, "lesser_sites_passed": 2}, {"top_eV": 3.9, "neighbours_at_the_top_Å": "O 1.95, O 2.02, O 2.39, O 2.47, Na 3.07", "next_site_eV": 3.35, "neighbours_there_Å": "O 2.04, O 2.09, O 2.10, O 2.14", "guest_moves_Å": 4.2, "film's_largest_move_Å": 2.5, "lesser_sites_passed": 4}], "film's_bonds_changed_at_the_end": {"broken": {"Na–O": 12}, "made": {"Na–O": 11}}, "lasting_change_in_the_film_eV": -0.37}}}, "doubts": ["Some of these results are doubtful; see the notes after them."], "notes_on_the_results": {"doubts": ["The highest top in cell 1 is the highest point of a pull or a band, as no saddle converged, so it's rough.", "In cell 1 the guest leaves the film damaged, so a lower way probably exists, which may be a collective one.", "In cell 2 the single points put the barrier far from the search's own, so an electronic state probably differs."]}, "run_times": ["further relaxations at one charge, in r²SCAN at the searches' cutoff, in our DFT code, 2 runs (109 atoms): 198 to 230 s each on one H100.", "a stretch of the search for hops, in r²SCAN at the searches' cutoff, in our DFT code, 7 runs (109 atoms): 698 to 4,243 s each on one H100.", "searches for saddles and their ends with a learned potential, and not DFT, 6 runs (109 atoms): 383 to 1,128 s each on one shared H100.", "saddles from proposed paths, in r²SCAN at the searches' cutoff, in our DFT code (109 atoms): 361 s on one H100.", "single points in r²SCAN, with the search for lower states, in our DFT code, 9 runs (108 to 109 atoms): 87 to 1,305 s each on 8 vCPUs (AMD EPYC 9755).", "single points in r²SCAN, then r²SCAN+rVV10, then PBEsol, with the search for lower states, in our DFT code, 5 runs (109 atoms): 232 to 440 s each on 8 vCPUs (AMD EPYC 9755).", "single points in HSE06, then DD-PBE0, with the search for lower states, in our DFT code, 5 runs (109 atoms): 39 to 65 s each on one H100.", "relaxations of the film with the guest taken out, in r²SCAN at the searches' cutoff, in our DFT code, 3 runs (108 atoms): 465 to 681 s each on 4 vCPUs (AMD EPYC 9755).", "bands that could complete a lower chain, in r²SCAN at the searches' cutoff, in our DFT code (109 atoms): 51 s on one H100."]}